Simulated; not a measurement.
{"formula": "C24H26N2O18", "space_group": "P-1", "property": "band gap", "method": {"name": "HSE06, without phonons or spin–orbit coupling, but for the values that name the coupling", "program": "dft", "known_error": "In our tests on crystals of molecules or rare-gas atoms, HSE06's gap was 2 to 4.6 eV narrower than our G₀W₀'s and 3.8 narrower than one measured band gap, though 0.3 above one edge of absorption."}, "notes": ["Coordinates of k are in the reciprocal axes of the conventional cell."], "structure": {"cell": {"a": 7.955, "b": 8.365, "c": 9.594, "alpha": 86.96, "beta": 89.03, "gamma": 72.52}, "sites": [["C", "2i", 0.0235, 0.2311, 0.06], ["C", "2i", 0.0484, 0.522, 0.3573], ["C", "2i", 0.0921, 0.623, 0.4695], ["C", "2i", 0.1685, 0.0822, 0.0197], ["C", "2i", 0.1918, 0.0382, 0.8816], ["C", "2i", 0.2701, 0.0245, 0.2722], ["C", "2i", 0.279, 0.9811, 0.122], ["C", "2i", 0.3185, 0.8645, 0.6877], ["C", "2i", 0.3199, 0.8943, 0.8411], ["C", "2i", 0.41, 0.839, 0.0834], ["C", "2i", 0.4181, 0.3643, 0.076], ["C", "2i", 0.4324, 0.7925, 0.9449], ["H", "2i", 0.0263, 0.5941, 0.2581], ["H", "2i", 0.0111, 0.2581, 0.5188], ["H", "2i", 0.1317, 0.5991, 0.6839], ["H", "2i", 0.1042, 0.1143, 0.8024], ["H", "2i", 0.1614, 0.5748, 0.0144], ["H", "2i", 0.1546, 0.4059, 0.3435], ["H", "2i", 0.215, 0.6498, 0.4443], ["H", "2i", 0.2252, 0.4195, 0.6021], ["H", "2i", 0.2139, 0.9567, 0.4549], ["H", "2i", 0.3639, 0.1558, 0.5848], ["H", "2i", 0.4766, 0.2591, 0.5122], ["H", "2i", 0.4973, 0.7614, 0.1622], ["H", "2i", 0.5095, 0.385, 0.2587], ["O", "2i", 0.0116, 0.7397, 0.8173], ["O", "2i", 0.0625, 0.6773, 0.0457], ["O", "2i", 0.1935, 0.9357, 0.3533], ["O", "2i", 0.2514, 0.9898, 0.6069], ["O", "2i", 0.3042, 0.4139, 0.9839], ["O", "2i", 0.3389, 0.1254, 0.3132], ["O", "2i", 0.3771, 0.7166, 0.6447], ["O", "2i", 0.4025, 0.2551, 0.5934], ["O", "2i", 0.4111, 0.4499, 0.1856], ["N", "2i", 0.1131, 0.5262, 0.6059]], "relaxed_in": "r²SCAN+rVV10", "starting_structure": "a measured one from the Crystallography Open Database"}, "values": {"band_gap_eV": 4.18, "gap_type": "direct", "valence_top_at": "zone-boundary point k = (0.5, 0.5, 0.5)", "conduction_bottom_at": "zone-boundary point k = (0.5, 0.5, 0.5)", "least_direct_gap_eV": 4.18, "band_gap_with_spin_orbit_eV": 4.18}, "ground_state": {"method": "r²SCAN+rVV10", "program": "dft", "energy_above_hull_meV_per_atom": 139, "band_gap_eV": 3.17, "magnetic_order": "none"}, "notes_on_the_results": {"notes": ["The valence bands are as high at a point near k = (−0.25, 0.25, 0.5), to within 0.01 eV.", "Spin–orbit coupling doesn't change the gap in r²SCAN on this structure, and so is taken not to change HSE06's."]}, "run_times": {"this_property": ["HSE06 single point with band energies (70 atoms, 8 k-points, bands at 5 k-points): 46 s on 16 vCPUs (Intel Xeon).", "r²SCAN single point, 2 runs (70 atoms): 13 s (3×3×3 k-mesh) and 14 s (64 k-points) on 16 vCPUs.", "r²SCAN single point with band energies, 3 runs (70 atoms, 3×3×3 k-mesh): from 32 s (bands at 30 k-points) to 52 s (bands at 94 k-points) on 16 vCPUs (Intel Xeon), summing to 2.0 min.", "r²SCAN+SOC single point with band energies (70 atoms, 3×3×3 k-mesh, with a search for the band edges over many further k-points): 70 s on 16 vCPUs (Intel Xeon).", "Together these used 70 vCPU-minutes.", "Of these, the runs added for a study of the band edges with spin–orbit coupling (methods run: r²SCAN, r²SCAN+SOC) used 57 vCPU-minutes.", "A calculation may also rest on runs that weren't added for it."]}}